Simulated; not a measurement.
{"formula": "La2TiRh4Sb3", "space_group": "P-4m2", "property": "Bader charges", "method": {"name": "r²SCAN, with Bader's analysis of the density", "program": "our DFT code", "known_error": "In our tests on over 100 crystals, our DFT code's and VASP's mean charges of an element differed by 0.01 e in the median, and by about 0.3 e at most, in perchlorates, where our DFT code's match a calculation with all the electrons."}, "notes": ["Sites are numbered by element in the order of the structure's list, and are given only where an element's atoms differ by 0.05 e or more.", "A Bader charge is not an oxidation state: in a salt it's usually smaller, and in an alloy it also counts how the atoms share the space.", "Our own script averages the atoms' charges, and gives any maximum of the density on a bond between two like atoms of a non-metal or metalloid to those atoms.", "Electrons between the atoms, as in an electride, count as an atom's unless the density has a maximum there.", "The values leave out spin–orbit coupling.", "The remaining notes are on the crystal's structure and ground state.", "r²SCAN can give a metal moments that are too large, or that the real one lacks, and can choose the wrong order."], "caution": "The crystal's structure or ground state is in some doubt; see the notes after the results.", "structure": {"cell": {"a": 4.407, "c": 10.875}, "sites": [["La", "2g", 0, 0.5, 0.2508], ["Ti", "1a", 0, 0, 0], ["Rh", "1c", 0.5, 0.5, 0.5], ["Rh", "1d", 0, 0, 0.5], ["Rh", "2g", 0, 0.5, 0.8725], ["Sb", "1b", 0.5, 0.5, 0], ["Sb", "2g", 0, 0.5, 0.6333]], "relaxed_in": "r²SCAN", "starting_structure": "a calculated one from the Alexandria database"}, "values": {"mean_charges_e": {"La": 1.55, "Ti": 1.26, "Rh": -1.0, "Sb": -0.12}, "charges_of_unlike_sites_e": {"Rh1": -0.64, "Rh2": -0.63, "Rh3": -1.37, "Sb1": -0.22, "Sb2": -0.06}, "mean_basin_volumes_Å3": {"La": 22.2, "Ti": 12.1, "Rh": 21.8, "Sb": 22.5}}, "ground_state": {"method": "r²SCAN", "program": "our DFT code", "energy_above_hull_meV_per_atom": 67, "magnetic_order": "ferromagnetic", "kind_of_order_is_decided_in_this_method": false}, "notes_on_the_results": {"notes": ["The remaining notes are on the crystal's structure and ground state.", "The magnetic order is undecided, since the lowest states are too close to rank with confidence."]}, "run_times": {"this_property": ["Our DFT code, r²SCAN single point with Bader charges (10 atoms, 512 k-points, spin-polarised): 78 s on 16 vCPUs (AMD EPYC)."]}}